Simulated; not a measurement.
{"formula": "V2O5", "space_group": "P1", "property": "spin–orbit splittings at the band edges", "method": {"name": "r²SCAN with spin–orbit coupling", "program": "dft", "known_error": "In our tests on 11 semiconductors with no atom heavier than tellurium, r²SCAN's split-off energies were typically 5% under the measured ones (in Carrier and Wei, arXiv:cond-mat/0403409), while its gaps are usually too narrow, and its spin splittings have had only one test against measurement (Sakano et al., arXiv:1205.3005)."}, "notes": ["The bands, and so the gap, were made self-consistent with spin–orbit coupling, with no atom moved.", "Coordinates of k are in the reciprocal axes of the conventional cell.", "The remaining notes are on the crystal's structure and ground state.", "In our tests on thirteen oxides of pentavalent V, the gap in r²SCAN was from 13% narrower than the measured one to 30% wider, and more often wider."], "caution": "The crystal's structure or ground state is in some doubt; see the notes after the results.", "values": {"r²SCAN_gap_without_the_coupling_eV": 2.66, "r²SCAN_gap_with_the_coupling_eV": 2.66, "valence_top_at": "zone-boundary point k = (0.5, 0, −0.5)", "conduction_bottom_at": "zone-boundary point k = (0, 0, 0.5)", "valence_spin_splitting_meV": 0, "valence_spin_splitting_coefficient_α_eV_Å": "under 0.05", "conduction_spin_splitting_meV": 0, "conduction_spin_splitting_coefficient_α_eV_Å": "under 0.05"}, "measured": ["Measured on V2O5 (Pmmn): band gap 2.23 eV.", "Measured on V2O5 (Pmmn): band gap 2.2 eV (indirect).", "Measured on V2O5 (phase not stated): optical gap 2.2 eV (undoped)."], "structure": {"cell": {"a": 4.767, "b": 4.918, "c": 5.181, "alpha": 97.99, "beta": 113.46, "gamma": 116.41}, "sites": [["V", "1a", 0, 0, 0], ["V", "1a", 0.3587, 0.642, 0.4557], ["O", "1a", 0.0631, 0.3074, 0.4459], ["O", "1a", 0.1478, 0.8188, 0.2514], ["O", "1a", 0.3292, 0.3987, 0.1058], ["O", "1a", 0.5678, 0.9308, 0.852], ["O", "1a", 0.856, 0.7532, 0.651]], "relaxed_in": "r²SCAN+rVV10", "starting_structure": "a calculated one from the Open Quantum Materials Database"}, "ground_state": {"method": "r²SCAN+rVV10", "program": "dft", "energy_above_hull_meV_per_atom": 105, "magnetic_order": "none"}, "notes_on_the_results": {"notes": ["Without the coupling, neither edge is a threefold level that lies clear of the other bands, so no split-off energy is given.", "Spins at the valence edge: the band's two branches lie within 1 meV of each other. Near the zone-boundary point k = (0.5, 0, −0.5) they have no splitting that is linear in k, or one with a coefficient under 0.05 eV Å. The fit gives about 0.014, which is too small to be resolved here.", "Spins at the conduction edge: the band's two branches lie within 1 meV of each other. Near the zone-boundary point k = (0, 0, 0.5) they have no splitting that is linear in k, or one with a coefficient under 0.05 eV Å. The fit gives about 0.016, which is too small to be resolved here.", "The remaining notes are on the crystal's structure and ground state.", "The crystal lies 105 meV per atom above another structure of this formula, one from our own calculations in space group P4/n.", "Another structure of this formula, a measured one (COD 2020756) in space group Pmmn, lies 92 meV per atom below the crystal."]}, "run_times": {"this_property": ["r²SCAN single point, 2 runs (7 atoms): 8 s (120 k-points) and 19 s (448 k-points) on 4 vCPUs (AMD EPYC).", "r²SCAN single point with band energies (7 atoms, 120 k-points, bands at 323 k-points): 7 s on 16 vCPUs (AMD EPYC).", "r²SCAN single point with band energies, 2 runs (7 atoms, 120 k-points): 9 s (bands at 15 k-points) and 11 s (bands at 51 k-points) on 4 vCPUs (AMD EPYC).", "r²SCAN+SOC single point with band energies (7 atoms, 120 k-points, with a search for the band edges over many further k-points): 15 s on 16 vCPUs (AMD EPYC).", "Together these used 9.0 vCPU-minutes."]}}